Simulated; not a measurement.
{"formula": "La2Rh4PdSn3", "space_group": "P-4m2", "property": "optical response and colour of a metal", "method": {"name": "r²SCAN", "program": "dft", "known_error": "In our tests on 21 metals, its reflectance near 633 nm missed the measured one by 4 percentage points in the median, but by 19 to 28 in copper, TiN and AuAl₂, and in an earlier test by 38 in VN."}, "notes": ["The spectrum is that of independent particles, without local fields or spin–orbit coupling. The free electrons' damping isn't calculated, but taken as 0.1 eV. The transitions between bands are smeared by 0.1 eV, and their lifetimes, which would smooth peaks and dips, are left out.", "A reflectance is a flat surface's at normal incidence, and the colour is that of its mirror reflection in daylight. They and ε are means over polarisations. The film is free-standing and has that mean ε, and the sunlight is AM1.5G. The sphere is far smaller than the wavelength, and a value for a range is a mean over photon energy.", "r²SCAN misplaces the f levels of La, so the transitions from or to them are unreliable.", "The lowest plasmon is taken as the first energy at which ε₁ rises through zero with an ε₂ under 2, or under 5 if that zero is sharp. The strongest peak of energy loss can lie far higher. Over 8 eV ε₁ often grazes zero, so the plasmon can be many eV wide, and another zero could have counted. Its energy hasn't been tested against measurement."], "values": {"unscreened_plasma_energy_of_free_electrons_eV": 2.64, "least_unscreened_plasma_energy_over_polarisations_eV": 1.87, "polarisation_of_plasmon_and_onset": "across c", "lowest_plasmon_eV": 11.64, "interband_onset_eV": null, "reflectance_percent": {"450 nm": 48, "550 nm": 47, "633 nm": 54, "650 nm": 55}, "permittivity_at_633_nm": {"ε1": -2.4, "ε2": 18}, "interband_ε2": {"0.5 eV": 54, "0.75 eV": 52, "1 eV": 41, "1.25 eV": 31, "1.5 eV": 26, "2 eV": 17, "3 eV": 13, "5 eV": 6.8}, "plasmonic_quality_−ε1/ε2_at_633_nm": 0.13, "colour_CIELAB": {"L*": 75, "a*": 5, "b*": 1, "C*": 5}, "sunlight_absorbed_by_an_opaque_piece_percent": 44, "daylight_through_a_10_nm_film_percent": 29, "width_of_hyperbolic_range_eV": 0.0, "absorption_of_a_small_sphere_in_water_um2_per_um3": {"400 to 700 nm": 16, "700 to 1350 nm": 5.2}, "mean_interband_ε2_from_800_to_2500_nm": 41}, "structure": {"cell": {"a": 4.132, "c": 12.311}, "sites": [["La", "2g", 0, 0.5, 0.2797], ["Rh", "1a", 0, 0, 0], ["Rh", "1b", 0.5, 0.5, 0], ["Rh", "2g", 0, 0.5, 0.6598], ["Pd", "1c", 0.5, 0.5, 0.5], ["Sn", "1d", 0, 0, 0.5], ["Sn", "2g", 0, 0.5, 0.8734]], "relaxed_in": "r²SCAN", "starting_structure": "a calculated one from the Alexandria database"}, "ground_state": {"method": "r²SCAN", "program": "dft", "energy_above_hull_meV_per_atom": 66, "magnetic_order": "none"}, "notes_on_the_results": {"notes": ["The free electrons' plasma energy is 2.64 eV (2.9 across c and 1.9 along c). The plasmon is given for light polarised across c, where the crystal conducts best. That polarisation's ε₁ first rises through zero at 0.43 eV, but with an ε₂ of 63 that is too damped to count as a plasmon. The lowest zero that is sharp, or has little loss, is the plasmon at 11.64 eV.", "For light polarised across c, the ε₂ of the transitions between bands is already over 1 at 0.3 eV, the lowest energy that is looked at, so no onset is given. A clear window, in which it stays under 1 just above the plasmon, is looked for only where the plasmon lies under 5 eV.", "At 633 nm, by axis, ε is −4.1 + 18i across c and 1.0 + 17i along c. Depending on the polarisation, it reflects 57% across c and 50% along c, a contrast of 7 points.", "The absorption of a small sphere of it in water has no strong, clear peak between 0.5 and 5 eV, but rises to 76 μm² per μm³ by 5 eV. The sphere's plasmon needs ε₁ near −3.5 and a small ε₂.", "From 2.64 eV to 4.15 eV, ε₁ is negative for one polarisation and positive for another, and that is the widest of several such stretches. But to count as hyperbolic it has to be larger in size than ε₂ in both, and no such range is 0.05 eV wide. Within that stretch it comes nearest at 3.00 eV, where ε is −2.7 + 14i across c and 2.6 + 13i along c."]}, "run_times": {"this_property": ["r²SCAN single point with independent-particle optics (10 atoms, 288 k-points, 188 bands, k·p interpolation between the k-points): 3.0 min on 4 vCPUs (Intel Xeon)."]}}